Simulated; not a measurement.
{"formula": "KAuPuS3", "space_group": "Cmcm", "property": "magnetic ground state among collinear orders", "method": {"name": "r²SCAN+rVV10", "program": "dft", "known_error": "On compounds of Ce, Yb and the actinides in our tests, it told rightly whether a magnet has a net moment or is an antiferromagnet in 29 of 41, and gave moments to 30 of 43 that have no magnetic order."}, "notes": ["The moments are spins alone, and a site's is that within a sphere whose radius is about 0.4 of its atom's shortest bond.", "A label such as S1 counts that element's sites, in the structure's order.", "The values with spin–orbit coupling rest on a further run, with no atom moved and the spins started along c. All the others leave it out. A small change in an actinide's spin doesn't show that the coupling matters little.", "A partly filled 5f shell has several states in r²SCAN, and a calculation can end in one that is up to 0.1 eV per atom above the lowest, with another gap and another ranking of the magnetic orders.", "The moments on plutonium are the spins alone, without the orbital moment, which opposes the spin and is usually as large or larger. The real moments on plutonium, and their order, may be quite different, or they may vanish. With five 5f electrons plutonium's real moment is about 1 μB at most, and with six it is zero, so a larger spin here doesn't mean a larger real moment.", "r²SCAN puts the filled 5f levels of plutonium too high and the empty ones too low, so the real gap may be much wider than r²SCAN's."], "caution": "Some of these results are doubtful; see the notes after them.", "structure": {"cell": {"a": 4.083, "b": 13.878, "c": 10.33}, "sites": [["K", "4c", 0, 0.2654, 0.25], ["Au", "4c", 0, 0.5686, 0.25], ["Pu", "4a", 0, 0, 0], ["S", "4c", 0, 0.9418, 0.25], ["S", "8f", 0, 0.3725, 0.5347]], "relaxed_in": "r²SCAN+rVV10", "starting_structure": "a calculated one from the Alexandria database"}, "values": {"magnetic_order": "antiferromagnetic", "kind_of_order_is_decided_in_this_method": false, "net_moment_μB_per_formula_unit": 0.0, "site_moments_μB": {"Au": [0.06, -0.06], "Pu": [4.13, -4.13], "S1": [0.12, -0.12], "S2": [0.09, -0.09]}, "with_spin_orbit": {"sizes_of_spin_moments_μB": {"Pu": 3.91}}, "without_it_on_the_same_k_points": {"sizes_of_spin_moments_μB": {"Pu": 4.13}}, "list_of_orders": [{"order": "the ground state's order (spins opposed in none of the Pu–Pu pairs at 4.08 Å, none at 5.16 Å and all at 7.23 Å)", "energy_meV_per_magnetic_atom": -0.7}, {"order": "parallel spins", "energy_meV_per_magnetic_atom": 0}, {"order": "spins opposed in half of the Pu–Pu pairs at 4.08 Å, none at 5.16 Å and 3/4 at 7.23 Å", "energy_meV_per_magnetic_atom": 9.0}, {"order": "spins opposed in none of the Pu–Pu pairs at 4.08 Å, half at 5.16 Å and all at 7.23 Å", "energy_meV_per_magnetic_atom": 13.7}, {"order": "spins opposed in none of the Pu–Pu pairs at 4.08 Å, all at 5.16 Å and all at 7.23 Å", "energy_meV_per_magnetic_atom": 27}]}, "ground_state": {"method": "r²SCAN+rVV10", "program": "dft", "energy_above_hull_meV_per_atom": 5}, "notes_on_the_results": {"notes": ["By their coarse meshes of k-points, the list's energies can be several meV off.", "The magnetic order is undecided, since the lowest states are too close to rank with confidence. One of them has a net moment of 4.0 μB per formula unit, and the values are for another. Spins are parallel out to 6.58 Å, and opposed in all of the Pu–Pu pairs at 7.23 Å and in none at 8.17 Å. The spins form alternating (010) layers, 6.9 Å apart. The pairs that S bridges at over 140° are Pu–S–Pu at 5.16 Å (145°), all parallel.", "This is the lowest state found from ten collinear starts. The list's distances and energies, per Pu, are from rougher runs with fewer k-points, on the structure relaxed from parallel spins. With the full k-points, and relaxed only where that promised a gain, this state lies 0.6 meV per Pu below parallel spins. Relaxing this order promised next to no gain, so its structure is the one to which the parallel start relaxed. The list leaves out further states, from +14.4 up."]}}